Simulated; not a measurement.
{"formula": "Y3ScO6", "space_group": "Ia-3", "property": "point defect", "of": {"defect": "interstitial O"}, "method": {"name": "HSE06 supercell at one k-point, with the atoms held where r²SCAN left them after a search in PBEsol, and corrected for its size", "program": "VASP 6.6.1, with our DFT code for the band gap and the permittivities, and pydefect 0.10.1 for the correction", "known_error": "This sort of defect wasn't checked systematically, but donors' levels deeper than 0.1 eV were 0.3 eV from measured ones on average, and anion vacancies' 0.5 eV."}, "notes": ["Each charge's spin was chosen at a k-point that splits degenerate levels, and in PBEsol unless another came close there, so a higher one may be the true one. Only its likeliest places were calculated, so a lower one may have been missed. Only the nearest neighbours are listed, so longer bonds may be left out.", "The remaining notes are on the crystal's structure and ground state.", "The gap in r²SCAN is typically 20 to 30% too narrow, by our tests."], "caution": "Some of these results are doubtful; see the notes after them.", "values": {"host_band_gap_eV": 5.37, "stable_charges": [0, -2], "further_charges_may_be_stable": true, "transition_levels": [{"charges": "0/-2", "above_valence_band_eV": 2.06, "below_conduction_band_eV": 3.31}]}, "structure": {"cell": {"a": 10.421}, "sites": [["Y", "24d", 0.2856, 0, 0.25], ["Sc", "8a", 0, 0, 0], ["O", "48e", 0.0921, 0.1357, 0.6277]], "relaxed_in": "r²SCAN", "starting_structure": "an ordered model of a disordered alloy, made by putting other elements into a structure from the Materials Project or the Crystallography Open Database and relaxing it with the learned potential PET-OMat"}, "ground_state": {"method": "r²SCAN", "program": "our DFT code", "energy_above_hull_meV_per_atom": 29, "magnetic_order": "none"}, "notes_on_the_results": {"notes": ["Charges from +2 to −2 were calculated, in a supercell of 80 atoms whose images lie 10.4 Å apart. There, at one mean-value k-point, away from Γ, VASP relaxed 18 defect structures with PBEsol, and then, with r²SCAN, the best at each charge that the defect held. A relaxation stops, often at its first step in the second functional, once it is predicted to gain under 4 meV more in the first or 8 meV in the second, and that gain is counted. One that runs out of steps may have up to 50 meV left. The size correction (after Kumagai and Oba) uses a static permittivity of 14.5.", "VASP then ran HSE06 on five of the defect's structures and on the perfect cell, with the atoms held. Those are the states that were stable in r²SCAN or might become so, and the hybrid hasn't tested any other charge. The valence-band top is the perfect cell's highest level, moved by r²SCAN's step from its k-point to the true top, and the gap of 5.4 eV is HSE06's by our DFT code.", "A charge of +1 isn't counted, since its last carriers may belong to the host, and stay near the defect only in so small a cell. But it may be a real state of the defect.", "As the Fermi level rises through the gap, the defect's charge seems to go from +1 to 0, then −2. (+1/0) isn't settled, and came out 0.06 eV above the valence-band top and 5.31 eV below the conduction-band bottom. (0/−2) lies 2.06 eV above the valence-band top and 3.31 eV below the conduction-band bottom. It takes more than one electron at once (negative U), and there the charge −1 lies 0.30 eV higher.", "Counting from the valence-band top, the study from r²SCAN's energies, in the same gap, has (0/−2) at 1.86 eV.", "At a charge of −2, it has 6 Y at 2.48 Å and 6 O at 2.63 Å. At a charge of 0, it has 1 O at 1.50 Å, and one O atom has moved 0.8 Å away from it. At a charge of +1, with one unpaired electron and 59% of the atoms' spin on four O, it has 1 O at 1.47 Å, and one O atom has moved 0.8 Å away from it.", "At a charge of +1, HSE06 leaves a force of 2.4 eV/Å, net of any in the perfect cell, on an atom, so that state might gain up to some tenths of an eV by relaxing.", "HSE06 often makes so wide a gap too narrow, by a few tenths of an eV or, in the widest, by over 2 eV, so levels may lie further from one edge or both than is given, and one just inside the true gap may be missed.", "The remaining notes are on the crystal's structure and ground state.", "The crystal lies 29 meV per atom above another structure of this formula, one built by analogy with a form of Ho₃ScO₆, in space group R-3."]}, "run_times": {"this_property": ["Our DFT code, r²SCAN single point (40 atoms, 3×3×3 k-mesh): 14 s on 4 vCPUs (Intel Xeon).", "Our DFT code, HSE06 single point with band energies (40 atoms, 2×2×2 k-mesh, bands at 1 k-point): 62 s on 16 vCPUs (AMD EPYC).", "Our DFT code, r²SCAN single point with band energies (40 atoms, 32 k-points, bands at 4 k-points): 19 s on 4 vCPUs (Intel Xeon).", "Our DFT code, r²SCAN DFPT Γ-point phonons, permittivity and Born charges with their ground state (40 atoms, 3×3×3 k-mesh, further k-points of its own for the field's response): 97 s on 16 vCPUs (AMD EPYC).", "pydefect, finite-size charge corrections, 19 runs: 2 to 3 s each on 4 vCPUs, summing to 44 s.", "Its runs, timed or not, include those on the perfect crystal, and the semilocal search for the defect's structures."]}}